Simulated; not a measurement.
{"formula": "Y2RuZn", "space_group": "P4/mmm", "property": "orbital make-up of the electronic states", "method": {"name": "r²SCAN, with Löwdin's projections of the states", "program": "our DFT code", "known_error": "In our tests on 61 crystals, our DFT code and VASP agreed within 0.05 eV on a centre and 1 point on a share nine times in ten, but another choice of orbitals often changes a share by 10 to 60% of itself, and typically moves a centre by 0.1 eV, or by 0.3 for an early metal's d and 0.7 for a metal's p."}, "notes": ["Our DFT code projects the states on free atoms' orbitals, made orthogonal by Löwdin's method, and our own script averages over energy, so counts and shares are approximate.", "A shell's centre is the mean energy of the middle 80% of its filled states, over all its element's atoms, and its marks are the means around their 10% and 90% points. Its count includes its share of the bonds, so a formally empty shell has one too.", "In our tests against measurement (in arXiv:1505.05245 and arXiv:2007.11150), r²SCAN put the d states of Zn and Cd 1.6 to 3.2 eV too high.", "Energies are from the Fermi level, and states are counted down to −12 eV, or −17 for Y 4d and Zn 3d. A shell may have gaps between its marks, so its centre is a mean and needn't be a level. Weight in a distant band can pull a mark far out, and the centre too.", "Densities of states are of both spins, and are converged to about 5%, except beside narrow peaks and in dips. Those at the Fermi level are averaged over about 0.1 eV, so beside a steep edge they take in its tail.", "The rest of the states lies in shells that aren't named, such as most elements' outer s, or in no orbital, as between the atoms. Most metals' empty p shells aren't projected on, so their neighbours' counts and shares take in part of that weight.", "The d shell of Y is wide enough to take in part of the neighbours' states, so its weight in the filled states and at the Fermi level can be too high."], "caution": "The crystal's structure or ground state is in some doubt; see the notes after the results.", "structure": {"cell": {"a": 3.468, "c": 7.038}, "sites": [["Y", "2g", 0, 0, 0.233], ["Ru", "1c", 0.5, 0.5, 0], ["Zn", "1d", 0.5, 0.5, 0.5]], "relaxed_in": "r²SCAN", "starting_structure": "a calculated one from the Open Quantum Materials Database"}, "values": {"filled_shells": {"Y 4d": {"electrons_per_atom": 2.2, "centre_eV": -1.85, "lower_mark_eV": -3.9, "upper_mark_eV": -0.3}, "Ru 4d": {"electrons_per_atom": 7.5, "centre_eV": -1.77, "lower_mark_eV": -2.7, "upper_mark_eV": -0.9}, "Zn 3d": {"electrons_per_atom": 9.9, "centre_eV": -7.22, "lower_mark_eV": -7.3, "upper_mark_eV": -7.1}}, "states_at_the_fermi_level_per_eV_per_atom": 0.63, "mean_states_per_eV_per_atom_in_ranges_from_the_fermi_level": {"−1.5 to 0 eV": 0.9, "−0.3 to 0 eV": 0.74, "0 to 0.3 eV": 0.56, "0 to 1.5 eV": 0.53}, "shares_at_the_fermi_level_percent": {"Y 4d": 51, "Ru 4d": 17, "Zn 3d": 1, "the rest": 31}, "states_at_the_fermi_level_per_eV_per_atom_of_its_element": {"Y 4d": 0.64, "Ru 4d": 0.44, "Zn 3d": 0.013}}, "ground_state": {"method": "r²SCAN", "program": "our DFT code", "energy_above_hull_meV_per_atom": 0, "magnetic_order": "none"}, "notes_on_the_results": {"notes": ["Within 1.5 eV of the Fermi level the density of states, per eV and atom and averaged over about 0.1 eV, is highest (2.00) at the lower end of that range. Within 1.5 eV of the Fermi level it is lowest (0.33) at −0.70 eV.", "The remaining notes are on the crystal's structure and ground state.", "Learned potentials relaxed some other structures of this formula and put them higher, and DFT didn't calculate them, so one may still be lower."]}, "run_times": {"this_property": ["Our DFT code, r²SCAN single point with density of states (4 atoms, 500 k-points, 3,610-point k-mesh for the density of states): 25 s on 4 vCPUs (AMD EPYC)."]}}